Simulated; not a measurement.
{"material": "Y(0001) on BaF₂(111) (fluorite structure)", "family": "metal films on oxides and halides", "design": {"metal": "Y(0001)", "substrate": "BaF2(111)"}, "interface": "Y(0001) on BaF₂(111) (fluorite structure)", "metal_structure": "hcp", "model": "A clean film on a clean face, at 0 K. It is strained to a common cell with at least six of its atoms to a layer, and never to a smaller one or a multiple of that, even where the two lattices match, so it usually meets the face at many different sites. The work of adhesion is the work to part them, or twice the metal's surface energy if that is less. The contact angle follows from it by the Young–Dupré equation.", "method": "r²SCAN+rVV10 with PAW at 450 eV, in the DFT code. The learned potential PET-MAD searched for the face's reconstruction and the film's placing, and DFT relaxed the lowest that it found, with the ceramic's lower half held and the film's outer layers rigid. There is no dipole correction. Each material's crystal and surface energy, and an insulator's band edges, were calculated once beforehand, and aren't among this design's timed runs.", "check_against_measurements": {"summary": "The work of adhesion was compared with published wetting, mostly read at second hand (Harding 1970, Ogino 1973, Li 1992, Gladkikh 2015, and others). Nearly all is of liquid drops, whose works were divided by 0.78, the median ratio of the liquids' measured tensions to the calculated surface energies. On 46 pairs, changes were 0.73 J/m² off, against 0.84 for predicting none, but changes of substrate alone were no better than predicting none, and Fe, Co and Ni on silica came out about 1 J/m² too low. So the least change is supported only for a change of metal. A single contact angle, fitted to all pairs, does better, at 0.60. Pairs that reacted in the laboratory were left out, though some are allowed here, such as Ti on MgO. The angle was not scored, and the height and the barrier are unchecked. Three pairs that were found later, on Y₂O₃ and BaTiO₃, were missed by 0.4 to 0.6 J/m², and leave those figures nearly as they are. Only 16 of the listed crystals were compared, so the rest are unchecked, as are films of Sb, Bi and compounds.", "properties": {"work of adhesion": {"bar": "missed, with an error in a change of 0.73 J/m² where at most 0.45 was allowed, and 73% of signs right where 80% were needed", "least_change_taken_as_resolved": "0.8 J/m²"}}, "failed": {"a work of adhesion's change between two substrates": "an error in a change of 0.68 J/m², against a bar of 0.45 and 0.60 for predicting no change"}}, "work_of_adhesion_J_per_m2": 0.76, "work_to_part_J_per_m2": 0.76, "work_to_part_before_sides_relax_J_per_m2": 1.32, "work_to_part_by_PET_MAD_J_per_m2": 0.71, "given_back_as_sides_relax_J_per_m2": {"film": 0.15, "ceramic": 0.42}, "contact_angle_degrees": 112, "metal_surface_energy_J_per_m2": 1.21, "ceramic_surface_energy_mean_of_both_faces_J_per_m2": 0.43, "first_layer_above_highest_ceramic_atom_angstrom": 2.1, "first_layer_to_nearest_ceramic_atom": {"Y–F": {"least_angstrom": 2.17, "mean_angstrom": 2.77, "film_atoms": 13, "film_atoms_near_the_least": 9, "near_means_within_angstrom": 0.35}, "Y–Ba": {"least_angstrom": 3.73, "mean_angstrom": 3.97, "film_atoms": 13, "film_atoms_near_the_least": 9, "near_means_within_angstrom": 0.35}}, "in_the_top_angstrom_of_a_cell_of_the_bare_face": "1 F and 1 Ba", "area_angstrom2": 148.0, "film_principal_strains": [-0.0113, -0.0113], "angle_as_laid_between_film_shortest_in_plane_bond_and_face_shortest_repeat_degrees": 13.9, "k_mesh": [2, 2, 1], "electron_barrier_with_HSE06_edges_eV": 1.54, "ceramic_HSE06_gap_on_its_mesh_eV": 8.87, "barrier_range_over_the_middle_atoms_eV": 0.46, "barrier_definition": "The bulk's HSE06 conduction edge, lined up on the electrostatic potential at the slab's middle atoms, less the slab's r²SCAN+rVV10 Fermi level. The range is the span of those atoms' line-ups. That span is between single sites of a thin, relaxed slab, and isn't the mean's error. In 173 test designs the innermost atoms alone moved the mean by at most about 0.25 eV.", "bulk_HSE06_and_r2SCAN_edges_seconds_on_16_CPUs": 5, "structure_relaxed_by_PET_MAD": {"cell_angstrom": [[6.535, 11.319, 0.0], [-13.071, 0.0, 0.0], [0.0, 0.0, 31.236]], "elements": ["F", "F", "F", "F", "F", "F", "F", "F", "F", "Ba", "Ba", "Ba", "Ba", "Ba", "Ba", "Ba", "Ba", "Ba", "F", "F", "F", "F", "F", "F", "F", "F", "F", "F", "F", "F", "F", "F", "F", "F", "F", "F", "Ba", "Ba", "Ba", "Ba", "Ba", "Ba", "Ba", "Ba", "Ba", "F", "F", "F", "F", "F", "F", "F", "F", "F", "F", "F", "F", "F", "F", "F", "F", "F", "F", "Ba", "Ba", "Ba", "Ba", "Ba", "Ba", "Ba", "Ba", "Ba", "F", "F", "F", "F", "F", "F", "F", "F", "F", "Y", "Y", "Y", "Y", "Y", "Y", "Y", "Y", "Y", "Y", "Y", "Y", "Y", "Y", "Y", "Y", "Y", "Y", "Y", "Y", "Y", "Y", "Y", "Y", "Y", "Y", "Y", "Y", "Y", "Y", "Y", "Y", "Y", "Y", "Y", "Y", "Y", "Y", "Y", "Y", "Y", "Y", "Y", "Y", "Y", "Y", "Y", "Y", "Y", "Y", "Y", "Y"], "positions_angstrom": [[-4.351, 2.515, 5.5], [-2.173, 6.288, 5.5], [0.006, 10.062, 5.5], [0.006, 2.515, 5.5], [2.184, 6.288, 5.5], [4.362, 10.062, 5.5], [-8.708, 2.515, 5.5], [-6.53, 6.288, 5.5], [-4.351, 10.062, 5.5], [-6.533, 1.257, 6.322], [-4.355, 5.03, 6.322], [-2.176, 8.804, 6.322], [-2.176, 1.257, 6.322], [0.002, 5.03, 6.322], [2.18, 8.804, 6.322], [-10.89, 1.257, 6.322], [-8.712, 5.03, 6.322], [-6.533, 8.804, 6.322], [-8.708, 0.0, 7.232], [-6.529, 3.774, 7.232], [-4.351, 7.547, 7.232], [-4.351, 0.0, 7.232], [-2.172, 3.774, 7.232], [0.006, 7.547, 7.232], [-13.065, 0.0, 7.232], [-10.886, 3.774, 7.232], [-8.708, 7.547, 7.232], [-6.534, 1.259, 8.972], [-4.355, 5.032, 8.972], [-2.177, 8.805, 8.972], [-2.177, 1.259, 8.972], [0.002, 5.032, 8.972], [2.18, 8.805, 8.972], [-10.89, 1.259, 8.972], [-8.712, 5.032, 8.972], [-6.534, 8.805, 8.972], [-8.714, 0.0, 9.886], [-6.535, 3.773, 9.886], [-4.357, 7.546, 9.886], [-4.357, 0.0, 9.886], [-2.178, 3.773, 9.886], [0.0, 7.546, 9.886], [0.0, 0.0, 9.886], [2.178, 3.773, 9.886], [4.357, 7.546, 9.886], [-4.354, 2.595, 10.958], [-2.151, 6.262, 11.017], [0.026, 10.044, 10.923], [-0.026, 2.503, 10.887], [2.164, 6.283, 10.931], [4.376, 10.041, 10.904], [-8.721, 2.52, 10.862], [-6.543, 6.331, 10.927], [-4.316, 10.038, 10.876], [-2.063, 11.344, 12.67], [-6.585, 3.833, 12.705], [-4.295, 7.482, 12.813], [2.27, 11.43, 12.496], [-2.222, 3.738, 12.92], [0.012, 7.588, 12.798], [-6.479, 11.179, 12.636], [-10.942, 3.731, 12.673], [-8.826, 7.583, 12.716], [-4.47, 2.547, 13.596], [-2.097, 6.295, 13.688], [0.159, 10.179, 13.535], [0.027, 2.373, 13.451], [2.118, 6.206, 13.557], [4.334, 10.081, 13.519], [-8.747, 2.522, 13.455], [-6.645, 6.399, 13.517], [-4.213, 10.059, 13.461], [-6.65, 1.453, 14.732], [-4.985, 4.977, 14.86], [-1.974, 9.121, 14.67], [-1.282, 0.672, 14.988], [0.064, 4.674, 14.706], [2.302, 11.153, 15.001], [-10.85, 1.192, 14.643], [-8.896, 4.9, 14.634], [-6.022, 8.8, 14.915], [-7.484, 11.731, 17.15], [-4.008, 12.492, 16.935], [-6.454, 15.426, 16.935], [2.082, 10.654, 17.109], [-0.417, 13.107, 16.982], [-2.721, 16.0, 16.896], [7.616, 18.634, 17.374], [3.19, 14.206, 17.597], [0.893, 16.562, 17.012], [-2.018, 19.332, 17.342], [4.06, 17.687, 17.653], [-5.2, 8.864, 17.04], [-1.683, 9.593, 16.899], [-5.445, 10.989, 19.916], [-1.969, 11.85, 19.865], [-4.415, 14.496, 19.836], [-8.973, 10.129, 19.964], [1.567, 12.712, 20.025], [-0.912, 15.3, 19.863], [-3.459, 17.946, 20.017], [5.191, 13.648, 20.045], [2.568, 16.215, 20.146], [0.061, 18.777, 19.936], [6.123, 17.104, 20.093], [3.528, 19.766, 20.042], [0.513, 9.27, 19.986], [-7.466, 11.578, 22.894], [-3.947, 12.449, 22.894], [-6.461, 15.061, 22.894], [2.086, 10.708, 22.894], [-0.428, 13.32, 22.894], [-2.942, 15.932, 22.894], [7.615, 18.544, 22.894], [3.091, 14.19, 22.894], [0.577, 16.803, 22.894], [-1.936, 19.415, 22.894], [4.096, 17.673, 22.894], [-4.952, 8.966, 22.894], [-1.434, 9.837, 22.894], [-5.455, 10.998, 25.736], [-1.936, 11.869, 25.736], [-4.45, 14.481, 25.736], [-8.974, 10.127, 25.736], [1.583, 12.739, 25.736], [-0.931, 15.352, 25.736], [-3.444, 17.964, 25.736], [5.102, 13.61, 25.736], [2.588, 16.222, 25.736], [0.075, 18.834, 25.736], [6.107, 17.093, 25.736], [3.594, 19.705, 25.736], [0.577, 9.256, 25.736]]}, "structure_relaxed_by_DFT": {"cell_angstrom": [[6.535, 11.319, 0.0], [-13.071, 0.0, 0.0], [0.0, 0.0, 31.236]], "elements": ["F", "F", "F", "F", "F", "F", "F", "F", "F", "Ba", "Ba", "Ba", "Ba", "Ba", "Ba", "Ba", "Ba", "Ba", "F", "F", "F", "F", "F", "F", "F", "F", "F", "F", "F", "F", "F", "F", "F", "F", "F", "F", "Ba", "Ba", "Ba", "Ba", "Ba", "Ba", "Ba", "Ba", "Ba", "F", "F", "F", "F", "F", "F", "F", "F", "F", "F", "F", "F", "F", "F", "F", "F", "F", "F", "Ba", "Ba", "Ba", "Ba", "Ba", "Ba", "Ba", "Ba", "Ba", "F", "F", "F", "F", "F", "F", "F", "F", "F", "Y", "Y", "Y", "Y", "Y", "Y", "Y", "Y", "Y", "Y", "Y", "Y", "Y", "Y", "Y", "Y", "Y", "Y", "Y", "Y", "Y", "Y", "Y", "Y", "Y", "Y", "Y", "Y", "Y", "Y", "Y", "Y", "Y", "Y", "Y", "Y", "Y", "Y", "Y", "Y", "Y", "Y", "Y", "Y", "Y", "Y", "Y", "Y", "Y", "Y", "Y", "Y"], "positions_angstrom": [[-4.351, 2.515, 5.5], [-2.173, 6.288, 5.5], [0.006, 10.062, 5.5], [0.006, 2.515, 5.5], [2.184, 6.288, 5.5], [4.362, 10.062, 5.5], [-8.708, 2.515, 5.5], [-6.53, 6.288, 5.5], [-4.351, 10.062, 5.5], [-6.533, 1.257, 6.322], [-4.355, 5.03, 6.322], [-2.176, 8.804, 6.322], [-2.176, 1.257, 6.322], [0.002, 5.03, 6.322], [2.18, 8.804, 6.322], [-10.89, 1.257, 6.322], [-8.712, 5.03, 6.322], [-6.533, 8.804, 6.322], [-8.708, 0.0, 7.232], [-6.529, 3.774, 7.232], [-4.351, 7.547, 7.232], [-4.351, 0.0, 7.232], [-2.172, 3.774, 7.232], [0.006, 7.547, 7.232], [-13.065, 0.0, 7.232], [-10.886, 3.774, 7.232], [-8.708, 7.547, 7.232], [-6.534, 1.259, 8.972], [-4.355, 5.032, 8.972], [-2.177, 8.805, 8.972], [-2.177, 1.259, 8.972], [0.002, 5.032, 8.972], [2.18, 8.805, 8.972], [-10.89, 1.259, 8.972], [-8.712, 5.032, 8.972], [-6.534, 8.805, 8.972], [-8.714, 0.0, 9.886], [-6.535, 3.773, 9.886], [-4.357, 7.546, 9.886], [-4.357, 0.0, 9.886], [-2.178, 3.773, 9.886], [0.0, 7.546, 9.886], [0.0, 0.0, 9.886], [2.178, 3.773, 9.886], [4.357, 7.546, 9.886], [-4.368, 2.551, 10.857], [-2.173, 6.285, 10.883], [0.022, 10.061, 10.812], [-0.013, 2.497, 10.789], [2.161, 6.277, 10.814], [4.381, 10.031, 10.832], [-8.722, 2.52, 10.744], [-6.562, 6.32, 10.82], [-4.328, 10.055, 10.773], [-2.073, 11.353, 12.526], [-6.562, 3.809, 12.571], [-4.36, 7.5, 12.617], [2.315, 11.397, 12.413], [-2.21, 3.741, 12.66], [-0.02, 7.593, 12.634], [-6.479, 11.195, 12.522], [-10.946, 3.719, 12.531], [-8.865, 7.558, 12.582], [-4.39, 2.542, 13.607], [-2.182, 6.307, 13.69], [0.156, 10.207, 13.461], [0.006, 2.401, 13.407], [2.038, 6.208, 13.496], [4.358, 10.029, 13.516], [-8.732, 2.532, 13.368], [-6.687, 6.385, 13.463], [-4.223, 10.044, 13.398], [-6.617, 1.446, 14.531], [-4.922, 4.981, 14.638], [-1.973, 9.069, 14.462], [-1.303, 0.675, 14.861], [-0.006, 4.763, 14.516], [2.341, 11.215, 14.905], [-10.834, 1.194, 14.408], [-8.901, 4.93, 14.425], [-6.195, 8.867, 14.7], [-7.437, 11.847, 17.009], [-3.979, 12.498, 16.663], [-6.546, 15.468, 16.759], [2.076, 10.648, 16.98], [-0.436, 13.041, 16.768], [-2.696, 16.022, 16.684], [7.661, 18.591, 17.345], [3.131, 14.19, 17.605], [0.989, 16.558, 16.82], [-1.98, 19.305, 17.311], [4.046, 17.701, 17.637], [-5.252, 8.879, 16.838], [-1.727, 9.508, 16.703], [-5.434, 11.0, 19.79], [-1.978, 11.868, 19.796], [-4.426, 14.496, 19.675], [-8.958, 10.151, 19.871], [1.532, 12.7, 20.002], [-0.882, 15.287, 19.721], [-3.41, 17.903, 20.005], [5.199, 13.659, 20.029], [2.546, 16.242, 20.148], [0.116, 18.779, 19.886], [6.14, 17.069, 20.061], [3.55, 19.789, 20.022], [0.515, 9.274, 19.943], [-7.46, 11.581, 22.818], [-3.941, 12.452, 22.818], [-6.454, 15.064, 22.818], [2.092, 10.711, 22.818], [-0.422, 13.323, 22.818], [-2.935, 15.935, 22.818], [7.622, 18.547, 22.818], [3.097, 14.194, 22.818], [0.584, 16.806, 22.818], [-1.93, 19.418, 22.818], [4.103, 17.676, 22.818], [-4.946, 8.969, 22.818], [-1.427, 9.84, 22.818], [-5.449, 11.001, 25.66], [-1.93, 11.872, 25.66], [-4.444, 14.484, 25.66], [-8.968, 10.13, 25.66], [1.589, 12.742, 25.66], [-0.924, 15.354, 25.66], [-3.438, 17.967, 25.66], [5.108, 13.613, 25.66], [2.594, 16.225, 25.66], [0.081, 18.837, 25.66], [6.114, 17.096, 25.66], [3.6, 19.708, 25.66], [0.584, 9.259, 25.66]]}, "notes_on_the_results": {"warnings": ["The ceramic's top, from which the height is taken, is at its highest F, and 0.64 Å above the bare face's. Of the atoms in its outer 1 Å, 9 of 9 F have risen by 0.14 to 0.64 Å and 2 of 9 Ba have risen by 0.16 to 0.24 Å. The rest have kept their heights within 0.1 Å."]}, "run_times": ["search of a film's placings with PET-MAD (133 atoms): 109 s on 16 vCPUs (AMD EPYC).", "r²SCAN+rVV10 relaxation of a slab, 5 runs (52 to 133 atoms): 29 to 2,777 s each on 16 vCPUs (AMD EPYC, Intel Xeon).", "r²SCAN+rVV10 levels of a slab (133 atoms): 99 s on 16 vCPUs (AMD EPYC)."]}